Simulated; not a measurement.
{"formula": "Ba5Ga5Si", "space_group": "P-6m2", "property": "optical response and colour of a metal", "method": {"name": "r²SCAN", "program": "dft", "known_error": "In our tests on 21 metals, its reflectance near 633 nm missed the measured one by 4 percentage points in the median, but by 19 to 28 in copper, TiN and AuAl₂, and in an earlier test by 38 in VN."}, "notes": ["The spectrum is that of independent particles, without local fields or spin–orbit coupling. The free electrons' damping isn't calculated, but taken as 0.1 eV. The transitions between bands are smeared by 0.1 eV, and their lifetimes, which would smooth peaks and dips, are left out.", "A reflectance is a flat surface's at normal incidence, and the colour is that of its mirror reflection in daylight. They and ε are means over polarisations. The film is free-standing and has that mean ε, and the sunlight is AM1.5G. The sphere is far smaller than the wavelength, and a value for a range is a mean over photon energy. The dip is the lowest clear local minimum from 390 to 750 nm, and its place is only rough.", "The lowest plasmon is taken as the first energy at which ε₁ rises through zero with an ε₂ under 2, or under 5 if that zero is sharp. The strongest peak of energy loss can lie far higher. Over 8 eV ε₁ often grazes zero, so the plasmon can be many eV wide, and another zero could have counted. Its energy hasn't been tested against measurement."], "values": {"unscreened_plasma_energy_of_free_electrons_eV": 2.45, "least_unscreened_plasma_energy_over_polarisations_eV": 2.15, "polarisation_of_plasmon_and_onset": "across c", "lowest_plasmon_eV": 9.97, "interband_onset_eV": null, "reflectance_percent": {"450 nm": 47, "550 nm": 50, "633 nm": 50, "650 nm": 50}, "permittivity_at_633_nm": {"ε1": 4.8, "ε2": 20}, "dip_in_reflectance": {"wavelength_nm": 470, "reflectance_percent": 46}, "interband_ε2": {"0.5 eV": 8.4, "0.75 eV": 16, "1 eV": 20, "1.25 eV": 28, "1.5 eV": 20, "2 eV": 20, "3 eV": 16, "5 eV": 4.1}, "colour_CIELAB": {"L*": 76, "a*": 1, "b*": 2, "C*": 3}, "sunlight_absorbed_by_an_opaque_piece_percent": 50, "daylight_through_a_10_nm_film_percent": 25, "width_of_hyperbolic_range_eV": 0.0, "absorption_of_a_small_sphere_in_water_um2_per_um3": {"400 to 700 nm": 14, "700 to 1350 nm": 4.8}, "mean_interband_ε2_from_800_to_2500_nm": 20}, "structure": {"cell": {"a": 5.991, "c": 10.666}, "sites": [["Ba", "1a", 0, 0, 0], ["Ba", "2h", "1/3", "2/3", 0.3249], ["Ba", "2i", "2/3", "1/3", 0.2021], ["Ga", "2g", 0, 0, 0.3324], ["Ga", "3k", 0.8138, 0.1862, 0.5], ["Si", "1c", "1/3", "2/3", 0]], "relaxed_in": "r²SCAN", "starting_structure": "a calculated one from the Alexandria database"}, "ground_state": {"method": "r²SCAN", "program": "dft", "energy_above_hull_meV_per_atom": 26, "magnetic_order": "none"}, "notes_on_the_results": {"notes": ["The free electrons' plasma energy is 2.45 eV (2.6 across c and 2.1 along c). The plasmon is given for light polarised across c, where the crystal conducts best. That polarisation's ε₁ first rises through zero at 0.46 eV, but with an ε₂ of 15 that is too damped to count as a plasmon. The lowest zero that is sharp, or has little loss, is the plasmon at 9.97 eV.", "Up to 8 eV, the mean ε₂ of the transitions between bands has a local peak of 28 at 1.2 eV. For light polarised across c, the ε₂ of the transitions between bands is already over 1 at 0.3 eV, the lowest energy that is looked at, so no onset is given. A clear window, in which it stays under 1 just above the plasmon, is looked for only where the plasmon lies under 5 eV.", "At 633 nm, depending on the polarisation, it reflects 53% across c and 45% along c, a contrast of 9 points by the unrounded values.", "The absorption of a small sphere of it in water has no strong, clear peak between 0.5 and 5 eV, but rises to 121 μm² per μm³ by 5 eV. The sphere's plasmon needs ε₁ near −3.5 and a small ε₂.", "From 2.27 eV to 2.58 eV, ε₁ is negative for one polarisation and positive for another, and that is the widest of several such stretches. But to count as hyperbolic it has to be larger in size than ε₂ in both, and no such range is 0.05 eV wide. Within that stretch it comes nearest at 2.40 eV, where ε is −0.73 + 17i across c and 4.5 + 13i along c."]}, "run_times": {"this_property": ["r²SCAN single point with independent-particle optics (11 atoms, 256 k-points, 175 bands, k·p interpolation between the k-points): 2.5 min on 4 vCPUs (AMD EPYC)."]}}